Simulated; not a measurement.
{"formula": "Th2FeB10", "space_group": "Pbam", "property": "magnetic ground state among collinear orders", "method": {"name": "r²SCAN", "program": "dft", "known_error": "On metals of V to Ni other than oxides and halides in our tests, it told rightly whether a magnet has a net moment or is an antiferromagnet in 82 of 96, made strong magnets' net moments 14% too large on average, and gave moments to 13 of 22 that have no magnetic order. Its competing phases and elements may have used one too. Put on one zero, their energies agreed within 0.13 meV per atom in nine of ten, but about one magnetic run in fifty ended in another state."}, "notes": ["The values leave out spin–orbit coupling."], "structure": {"cell": {"a": 5.625, "b": 11.232, "c": 4.18}, "sites": [["Th", "4g", 0.2108, 0.3695, 0], ["Fe", "2b", 0, 0, 0.5], ["B", "4h", 0.0391, 0.1873, 0.5], ["B", "4h", 0.1274, 0.5399, 0.5], ["B", "4h", 0.1485, 0.6969, 0.5], ["B", "8i", 0.2045, 0.1135, 0.2009]], "relaxed_in": "r²SCAN", "starting_structure": "a measured one from the Crystallography Open Database"}, "values": {"magnetic_order": "none", "kind_of_order_is_decided_in_this_method": true, "net_moment_μB_per_formula_unit": 0.0}, "ground_state": {"method": "r²SCAN", "program": "dft", "energy_above_hull_meV_per_atom": 0}, "notes_on_the_results": {"notes": ["No lower state came from starting with parallel or opposed spins."]}}